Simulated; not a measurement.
{"formula": "CsNp(PO4)2", "space_group": "P-3", "property": "relaxed structure and formation energy", "method": {"name": "r²SCAN+U (U = 1 eV on Np)", "program": "dft", "known_error": "On 18 oxides and halides of Np and Pu in our tests, each left out of the fit of its elements' energies, it missed measured formation enthalpies by 0.04 eV per atom on average, but, partly against estimated enthalpies, it put some halides 0.05 to 0.27 too low."}, "notes": ["The values with spin–orbit coupling rest on a further run, with no atom moved and the spins started along c. All the others leave it out.", "The hull is built from a list of measured and predicted phases of these elements, in the same method. Most of those were relaxed by a learned potential and then loosely by DFT, which in a few left the potential's cell as it was.", "The energies of the metals with a U, and of O₂, F₂ and Cl₂, each have a shift that is fitted to measured formation enthalpies.", "A label such as O1 counts that element's sites, in the structure's order.", "The formation energy is relative to bcc Cs, Np's fitted energy, black P (measured enthalpies usually start from red P or else from white P, which lies higher) and O₂'s fitted energy.", "Our list of phases has no other structure of this formula, so none was compared.", "The moments on neptunium are the spins alone, without the orbital moment, which opposes the spin and is usually as large or larger. The real moments on neptunium, and their order, may be quite different, or they may vanish.", "Neptunium has no stable isotope, so this crystal is radioactive.", "The formation energy isn't corrected for spin–orbit coupling.", "In our tests on NpO₂ and PuO₂, the gap in r²SCAN+U was 0.9 to 1.4 eV too narrow (against the measured gaps in McCleskey et al., J. Appl. Phys. 113, 013515, 2013).", "With spin–orbit coupling a gap in r²SCAN+U is usually too narrow, so it needn't be nearer the real one than the gap without.", "r²SCAN+U can choose the wrong magnetic order, or give one to a crystal that really has none."], "caution": "Some of these results are doubtful; see the notes after them.", "values": {"formation_energy_eV_per_atom": -2.738, "energy_above_hull_meV_per_atom": 20, "band_gap_eV": 1.71, "gap_is_direct": false, "least_direct_gap_eV": 1.81, "density_g_per_cm3": 4.39, "volume_Å3_per_atom": 17.65, "magnetic_order": "ferromagnetic", "kind_of_order_is_decided_in_this_method": false, "net_moment_μB_per_formula_unit": 2.0, "band_gap_with_spin_orbit_eV": 1.46, "dimensions_of_bonding": 3, "is_polar": false, "nearest_neighbours_Å": {"P–O": 1.48, "Np–O": 2.14, "Cs–O": 3.22}, "neighbours": {"Cs": "12 O (6 at 3.22 and 6 at 3.74 Å)", "Np": "6 O at 2.14 Å [NpO₆ octahedron]", "P": "4 O (1 at 1.48 and 3 at 1.57 Å)", "O1": "1 P at 1.48 Å and 3 Cs at 3.22 Å", "O2": "1 P at 1.57 Å, 1 Np at 2.14 Å and 1 Cs at 3.74 Å"}, "shortest_distances_of_other_pairs_Å": {"Cs–P": 4.02}, "lowest_mixture_of_other_formulas": [{"formula": "NpO(PO4)", "space_group": "P-1", "share_of_atoms": 0.583, "formation_energy_eV_per_atom": -2.913, "structure_is_by_analogy": true}, {"formula": "CsPO3", "space_group": "P2_1/c", "share_of_atoms": 0.417, "formation_energy_eV_per_atom": -2.541, "structure_is_from": "the Materials Project"}], "energy_above_that_mixture_meV_per_atom": 20}, "structure": {"cell": {"a": 5.155, "c": 9.202}, "sites": [["Cs", "1a", 0, 0, 0], ["Np", "1b", 0, 0, 0.5], ["P", "2d", "1/3", "2/3", 0.2943], ["O", "2d", "1/3", "2/3", 0.1335], ["O", "6g", 0.081, 0.3661, 0.3606]], "relaxed_in": "r²SCAN+U (U = 1 eV on Np)", "before_relaxation": {"source": "a calculated one from the Open Quantum Materials Database", "left_out_as_compressed": true, "compared_with": "the relaxed cell, which is over 3% larger"}}, "notes_on_the_results": {"notes": ["DFT reaches this structure both by itself and after a learned potential has taken the relaxation's first steps. No distortion of lower symmetry was looked for, except any that an order of spins or orbitals brings, so the crystal may be unstable against one.", "Through its 6 O, Np shares corners with 6 P. Through its 4 O, P shares corners with 3 Np. That count leaves out Cs.", "The magnetic order is undecided, since the lowest states are too close to rank with confidence.", "Occupations of the f shells' natural orbitals, out of 1 for each spin, with U = 1 eV on Np: Np, majority 1.00, 0.99, 0.25 × 2, 0.17, 0.11 × 2 and minority 0.17, 0.15 × 2, 0.09 × 2, 0.04, 0.00. These 5f orbitals are found without spin–orbit coupling, which would mix them, so the real states are combinations of them.", "The electrons with a U may settle in several states, and this is the lowest that a search found in this cell.", "The band gap is indirect, from Γ to L. Both edges of the gap belong to the majority spin. The least direct gap within one spin lies at M."]}, "run_times": {"relaxation_and_ground_state": ["The learned potential PET-OMat, first guess at the structure, which DFT may not use (12 atoms): 8 s on 4 vCPUs (AMD EPYC).", "r²SCAN+U single point, 10 runs (12 atoms): from 10 s (48 k-points, light settings) to 67 s (144 k-points, spin-polarised, light settings) on 4 vCPUs (Intel Xeon), summing to 5.1 min.", "r²SCAN+U single point, 8 runs (spin-polarised): from 21 s (12 atoms, 48 k-points) to 2.1 min (48 atoms, 36 k-points, light settings) on 16 vCPUs (Intel Xeon), summing to 5.4 min.", "r²SCAN+U search for the lowest filling of the orbitals, 3 runs (12 atoms, spin-polarised, light settings): from 5 s to 18 s (both of those: 18 k-points) on 4 vCPUs, summing to 41 s.", "r²SCAN+U relaxation, 2 runs (12 atoms, spin-polarised): 16 s (36 k-points, 5 steps) and 75 s (48 k-points, 13 steps) on 16 vCPUs.", "r²SCAN+U single point with band energies, 2 runs (12 atoms, 196 k-points, spin-polarised): 19 s (bands at 53 k-points) and 28 s (bands at 27 k-points) on 16 vCPUs (Intel Xeon).", "r²SCAN+U single point with band energies (12 atoms, 36 k-points, bands at 13 k-points, spin-polarised): 36 s on 4 vCPUs (Intel Xeon).", "r²SCAN+U+SOC single point with band energies, 2 runs (12 atoms, 36 k-points): 44 s (bands at 13 k-points) and 2.7 min (with a search for the band edges over many further k-points) on 16 vCPUs (Intel Xeon).", "Together these used 3.4 vCPU-hours."]}}